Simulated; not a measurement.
{"formula": "K2LiInP2", "space_group": "Ibam", "property": "Bader charges", "method": {"name": "r²SCAN+rVV10, with Bader's analysis of the density", "program": "our DFT code", "known_error": "In our tests on over 100 crystals, our DFT code's and VASP's mean charges of an element differed by 0.01 e in the median, and by about 0.3 e at most, in perchlorates, where our DFT code's match a calculation with all the electrons."}, "notes": ["A Bader charge is not an oxidation state: in a salt it's usually smaller, and in an alloy it also counts how the atoms share the space.", "Our own script averages the atoms' charges, and gives any maximum of the density on a bond between two like atoms of a non-metal or metalloid to those atoms.", "The remaining notes are on the crystal's structure and ground state.", "The gap in r²SCAN+rVV10 is typically 20 to 30% too narrow, by our tests."], "caution": "The crystal's structure or ground state is in some doubt; see the notes after the results.", "structure": {"cell": {"a": 6.238, "b": 14.913, "c": 6.389}, "sites": [["K", "8j", 0.2331, 0.1757, 0], ["Li", "4a", 0, 0, 0.25], ["In", "4b", 0.5, 0, 0.25], ["P", "8j", 0.2397, 0.4035, 0]], "relaxed_in": "r²SCAN+rVV10", "starting_structure": "a calculated one, made by putting other elements into a structure from the Materials Project or the Crystallography Open Database and relaxing it with the learned potential PET-OMat"}, "values": {"mean_charges_e": {"K": 0.75, "Li": 0.87, "In": 0.76, "P": -1.57}, "mean_basin_volumes_Å3": {"K": 22.6, "Li": 3.9, "In": 19.9, "P": 39.8}}, "ground_state": {"method": "r²SCAN+rVV10", "program": "our DFT code", "energy_above_hull_meV_per_atom": 19, "magnetic_order": "none"}, "notes_on_the_results": {"notes": ["The remaining notes are on the crystal's structure and ground state.", "The crystal lies 19 meV per atom above another structure of this formula, one built by analogy with a form of K₂LiInAs₂, in space group Cmce."]}, "run_times": {"this_property": ["Our DFT code, r²SCAN+rVV10 single point with Bader charges (12 atoms, 147 k-points): 21 s on 4 vCPUs (AMD EPYC)."]}}